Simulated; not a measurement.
{"formula": "Sr2Au3Ge5", "space_group": "Ibam", "property": "Bader charges", "method": {"name": "r²SCAN, with Bader's analysis of the density", "program": "our DFT code", "known_error": "In our tests on over 100 crystals, our DFT code's and VASP's mean charges of an element differed by 0.01 e in the median, and by about 0.3 e at most, in perchlorates, where our DFT code's match a calculation with all the electrons."}, "notes": ["Sites are numbered by element in the order of the structure's list, and are given only where an element's atoms differ by 0.05 e or more.", "A Bader charge is not an oxidation state: in a salt it's usually smaller, and in an alloy it also counts how the atoms share the space.", "Our own script averages the atoms' charges, and gives any maximum of the density on a bond between two like atoms of a non-metal or metalloid to those atoms.", "Electrons between the atoms, as in an electride, count as an atom's unless the density has a maximum there.", "The values leave out spin–orbit coupling."], "values": {"mean_charges_e": {"Sr": 1.45, "Au": -0.89, "Ge": -0.05}, "charges_of_unlike_sites_e": {"Au1": -0.74, "Au2": -0.96, "Ge1": 0.01, "Ge2": -0.02, "Ge3": -0.1}, "mean_basin_volumes_Å3": {"Sr": 19.0, "Au": 25.7, "Ge": 20.2}}, "structure": {"cell": {"a": 10.604, "b": 12.72, "c": 6.413}, "sites": [["Sr", "8j", 0.2451, 0.3782, 0], ["Au", "4a", 0, 0, 0.25], ["Au", "8j", 0.127, 0.6318, 0], ["Ge", "4b", 0.5, 0, 0.25], ["Ge", "8g", 0, 0.2429, 0.25], ["Ge", "8j", 0.1339, 0.1227, 0]], "relaxed_in": "r²SCAN", "starting_structure": "a calculated one from the Alexandria database"}, "ground_state": {"method": "r²SCAN", "program": "our DFT code", "energy_above_hull_meV_per_atom": 29, "magnetic_order": "none"}, "run_times": {"this_property": ["Our DFT code, r²SCAN single point with Bader charges (20 atoms, 256 k-points): 47 s on 16 vCPUs (Intel Xeon)."]}}